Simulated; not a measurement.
{"series": "exchange with a surface group, as the crystal changes (reaction: In(CH₃)₃(g) + NH₂* → NH(In(CH₃)₂)* + CH₄(g); face: (0001); cover of the other sites: H; other atom's group: H)", "what_changes": "the crystal", "about": "These values are gathered from the members' own records, and the series may have further members that aren't given here. A pair of members is compared in the methods that have both. The methods disagree on it if two put it in opposite orders, each by more than any stated margin, and it's otherwise too close to tell if one is within that margin. Signs are counted likewise. A percentage is null where the mean size is within the margin. Agreement between methods doesn't show that they're right.", "quantities": [{"quantity": "the barrier from the lowest earlier minimum on the surface to the saddle, in eV", "methods_and_checks": ["Plane-wave PAW DFT on slabs in the DFT code, with no zero-point terms. A learned potential proposed the structures, r²SCAN+rVV10 converged them, and any other method is a single point on those. This sort of step hasn't been checked against measurements. Where 17 of our saddles' energies from the gas were set against experiments, mostly for small molecules on silicon and metals, r²SCAN+rVV10 was off by 0.38 eV on average (70% of their mean size), and too low in 16. On the same structures the error was 0.30 eV (55%) in rev-vdW-DF2, 0.28 eV (51%) in RPBE. RPBE has no dispersion term, so can put a state that dispersion binds, as it does a large adsorbed molecule, far too high. The methods' agreement is therefore also counted without it."], "members": [{"member": "AlN, at a surface Al atom, with one top atom in four uncovered", "note": "Other bonds changed too, so its value isn't this step's."}, {"member": "GaN, at a surface Ga atom, with one top atom in four uncovered", "note": "Its own record lists a doubt. Its path starts with one bond already parted, for which no saddle was located.", "r²SCAN+rVV10": 1.79, "HSE06-D3(BJ)": 1.87, "rev-vdW-DF2": 1.74, "RPBE": 1.78, "ωB97M-V": 2.0}, {"member": "InN, at a surface In atom, with one top atom in four uncovered", "note": "Its own record lists a doubt. A deeper minimum, in which a bond had already parted, isn't counted.", "r²SCAN+rVV10": 1.15, "HSE06-D3(BJ)": 1.29, "rev-vdW-DF2": 1.12, "RPBE": 1.26}], "agreement": {"margin": 0.03, "all methods but RPBE": {"on_each_member's_sign": {"agree": 2, "disagree": 0}, "on_each_pair's_order": {"agree": 1, "disagree": 0}}, "all methods": {"on_each_member's_sign": {"agree": 2, "disagree": 0}, "on_each_pair's_order": {"agree": 1, "disagree": 0}}, "HSE06-D3(BJ) against r²SCAN+rVV10": {"on_each_member's_sign": {"agree": 2, "disagree": 0}, "on_each_pair's_order": {"agree": 1, "disagree": 0}, "mean_difference": 0.11, "mean_absolute_difference_as_percent_of_the_mean_size": 7.5, "mean_absolute_difference_in_changes_between_members_as_percent_of_their_mean_size": 9.4}, "rev-vdW-DF2 against r²SCAN+rVV10": {"on_each_member's_sign": {"agree": 2, "disagree": 0}, "on_each_pair's_order": {"agree": 1, "disagree": 0}, "mean_difference": -0.04, "mean_absolute_difference_as_percent_of_the_mean_size": 2.7, "mean_absolute_difference_in_changes_between_members_as_percent_of_their_mean_size": 3.1}, "RPBE against r²SCAN+rVV10": {"on_each_member's_sign": {"agree": 2, "disagree": 0}, "on_each_pair's_order": {"agree": 1, "disagree": 0}, "mean_difference": 0.05, "mean_absolute_difference_as_percent_of_the_mean_size": 4.1, "mean_absolute_difference_in_changes_between_members_as_percent_of_their_mean_size": 18.8}}}, {"quantity": "the largest rise on the whole way from the reactants to the products, any desorption included, in eV", "methods_and_checks": ["Plane-wave PAW DFT on slabs in the DFT code, with no zero-point terms. A learned potential proposed the structures, r²SCAN+rVV10 converged them, and any other method is a single point on those. This sort of step hasn't been checked against measurements. Where 17 of our saddles' energies from the gas were set against experiments, mostly for small molecules on silicon and metals, r²SCAN+rVV10 was off by 0.38 eV on average (70% of their mean size), and too low in 16. On the same structures the error was 0.30 eV (55%) in rev-vdW-DF2, 0.28 eV (51%) in RPBE. RPBE has no dispersion term, so can put a state that dispersion binds, as it does a large adsorbed molecule, far too high. The methods' agreement is therefore also counted without it."], "members": [{"member": "AlN, at a surface Al atom, with one top atom in four uncovered", "note": "Other bonds changed too, so its value isn't this step's."}, {"member": "GaN, at a surface Ga atom, with one top atom in four uncovered", "note": "Its own record lists a doubt. Its path starts with one bond already parted, for which no saddle was located.", "r²SCAN+rVV10": 1.89, "HSE06-D3(BJ)": 1.98, "rev-vdW-DF2": 1.74, "RPBE": 1.78, "ωB97M-V": 2.0}, {"member": "InN, at a surface In atom, with one top atom in four uncovered", "note": "Its own record lists a doubt. A deeper minimum, in which a bond had already parted, isn't counted.", "r²SCAN+rVV10": 1.15, "HSE06-D3(BJ)": 1.29, "rev-vdW-DF2": 1.12, "RPBE": 1.46}], "agreement": {"margin": 0.03, "all methods but RPBE": {"on_each_member's_sign": {"agree": 2, "disagree": 0}, "on_each_pair's_order": {"agree": 1, "disagree": 0}}, "all methods": {"on_each_member's_sign": {"agree": 2, "disagree": 0}, "on_each_pair's_order": {"agree": 1, "disagree": 0}}, "HSE06-D3(BJ) against r²SCAN+rVV10": {"on_each_member's_sign": {"agree": 2, "disagree": 0}, "on_each_pair's_order": {"agree": 1, "disagree": 0}, "mean_difference": 0.115, "mean_absolute_difference_as_percent_of_the_mean_size": 7.6, "mean_absolute_difference_in_changes_between_members_as_percent_of_their_mean_size": 6.8}, "rev-vdW-DF2 against r²SCAN+rVV10": {"on_each_member's_sign": {"agree": 2, "disagree": 0}, "on_each_pair's_order": {"agree": 1, "disagree": 0}, "mean_difference": -0.09, "mean_absolute_difference_as_percent_of_the_mean_size": 5.9, "mean_absolute_difference_in_changes_between_members_as_percent_of_their_mean_size": 16.2}, "RPBE against r²SCAN+rVV10": {"on_each_member's_sign": {"agree": 2, "disagree": 0}, "on_each_pair's_order": {"agree": 1, "disagree": 0}, "mean_difference": 0.1, "mean_absolute_difference_as_percent_of_the_mean_size": 13.8, "mean_absolute_difference_in_changes_between_members_as_percent_of_their_mean_size": 56.8}}}, {"quantity": "the saddle's energy from the gas, in eV"}, {"quantity": "the reaction energy, in eV", "methods_and_checks": ["Plane-wave PAW DFT on slabs in the DFT code, with no zero-point terms. A learned potential proposed the structures, r²SCAN+rVV10 converged them, and any other method is a single point on those. This sort of step hasn't been checked against measurements. Where 17 of our saddles' energies from the gas were set against experiments, mostly for small molecules on silicon and metals, r²SCAN+rVV10 was off by 0.38 eV on average (70% of their mean size), and too low in 16. On the same structures the error was 0.30 eV (55%) in rev-vdW-DF2, 0.28 eV (51%) in RPBE. RPBE has no dispersion term, so can put a state that dispersion binds, as it does a large adsorbed molecule, far too high. The methods' agreement is therefore also counted without it."], "members": [{"member": "AlN, at a surface Al atom, with one top atom in four uncovered", "note": "Its own record lists a doubt.", "r²SCAN+rVV10": -1.47, "HSE06-D3(BJ)": -1.55, "rev-vdW-DF2": -1.34, "RPBE": -0.83, "ωB97M-V": -1.41}, {"member": "GaN, at a surface Ga atom, with one top atom in four uncovered", "note": "Its own record lists a doubt.", "r²SCAN+rVV10": -1.17, "HSE06-D3(BJ)": -1.24, "rev-vdW-DF2": -1.05, "RPBE": -0.59, "ωB97M-V": -1.09}, {"member": "InN, at a surface In atom, with one top atom in four uncovered", "note": "Its own record lists a doubt. A deeper minimum, in which a bond had already parted, isn't counted.", "r²SCAN+rVV10": -1.23, "HSE06-D3(BJ)": -1.27, "rev-vdW-DF2": -1.1, "RPBE": -0.62}], "agreement": {"margin": 0.03, "all methods but RPBE": {"on_each_member's_sign": {"agree": 3, "disagree": 0}, "on_each_pair's_order": {"agree": 2, "disagree": 0, "too_close_to_tell": 1}}, "all methods": {"on_each_member's_sign": {"agree": 3, "disagree": 0}, "on_each_pair's_order": {"agree": 2, "disagree": 0, "too_close_to_tell": 1}}, "HSE06-D3(BJ) against r²SCAN+rVV10": {"on_each_member's_sign": {"agree": 3, "disagree": 0}, "on_each_pair's_order": {"agree": 2, "disagree": 0, "too_close_to_tell": 1}, "mean_difference": -0.0633, "mean_absolute_difference_as_percent_of_the_mean_size": 4.9, "mean_absolute_difference_in_changes_between_members_as_percent_of_their_mean_size": 13.3}, "rev-vdW-DF2 against r²SCAN+rVV10": {"on_each_member's_sign": {"agree": 3, "disagree": 0}, "on_each_pair's_order": {"agree": 3, "disagree": 0}, "mean_difference": 0.127, "mean_absolute_difference_as_percent_of_the_mean_size": 9.8, "mean_absolute_difference_in_changes_between_members_as_percent_of_their_mean_size": 3.3}, "ωB97M-V against r²SCAN+rVV10": {"on_each_member's_sign": {"agree": 2, "disagree": 0}, "on_each_pair's_order": {"agree": 1, "disagree": 0}, "mean_difference": 0.07, "mean_absolute_difference_as_percent_of_the_mean_size": 5.3, "mean_absolute_difference_in_changes_between_members_as_percent_of_their_mean_size": 6.7}, "RPBE against r²SCAN+rVV10": {"on_each_member's_sign": {"agree": 3, "disagree": 0}, "on_each_pair's_order": {"agree": 2, "disagree": 0, "too_close_to_tell": 1}, "mean_difference": 0.61, "mean_absolute_difference_as_percent_of_the_mean_size": 47.3, "mean_absolute_difference_in_changes_between_members_as_percent_of_their_mean_size": 20.0}}}]}